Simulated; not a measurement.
{"formula": "C6H5O3PSn", "space_group": "Cc", "property": "spin–orbit splittings at the band edges", "method": {"name": "r²SCAN with spin–orbit coupling", "program": "dft", "known_error": "In our tests on 11 semiconductors with no atom heavier than tellurium, r²SCAN's split-off energies were typically 5% under the measured ones (in Carrier and Wei, arXiv:cond-mat/0403409), while its gaps are usually too narrow, and its spin splittings have had only one test against measurement (Sakano et al., arXiv:1205.3005)."}, "notes": ["The bands, and so the gap, were made self-consistent with spin–orbit coupling, with no atom moved.", "Coordinates of k are in the reciprocal axes of the conventional cell.", "The remaining notes are on the crystal's structure and ground state.", "The gap in r²SCAN+rVV10 is typically 20 to 30% too narrow, by our tests."], "caution": "The crystal's structure or ground state is in some doubt; see the notes after the results.", "values": {"r²SCAN_gap_without_the_coupling_eV": 3.85, "r²SCAN_gap_with_the_coupling_eV": 3.84, "valence_top_at": "near k = (0.08, 0.17, 0.31)", "conduction_bottom_at": "near k = (0.01, 0.03, 0.44)", "valence_spin_splitting_meV": 1, "conduction_spin_splitting_meV": 12}, "structure": {"cell": {"a": 4.873, "b": 23.131, "c": 6.821, "beta": 107.19}, "sites": [["Sn", "4a", 0, 0.0594, 0], ["H", "4a", -0.1525, 0.2487, 0.6152], ["H", "4a", 0.1969, 0.4138, 0.8509], ["H", "4a", 0.163, 0.3329, 0.6089], ["H", "4a", 0.1314, 0.1757, 0.6238], ["H", "4a", 0.0923, 0.2568, 0.3762], ["C", "4a", -0.1275, 0.2833, 0.7262], ["C", "4a", 0.065, 0.3763, 0.8572], ["C", "4a", 0.0456, 0.3307, 0.721], ["C", "4a", 0.2475, 0.1745, 0.5107], ["C", "4a", 0.2268, 0.2196, 0.3731], ["C", "4a", 0.4119, 0.1257, 0.5011], ["P", "4a", 0.3857, 0.0628, 0.6486], ["O", "4a", 0.1711, 0.0235, 0.497], ["O", "4a", 0.1808, 0.4669, 0.2241], ["O", "4a", 0.2795, 0.084, 0.8256]], "relaxed_in": "r²SCAN+rVV10", "starting_structure": "a measured one from the Crystallography Open Database"}, "ground_state": {"method": "r²SCAN+rVV10", "program": "dft", "energy_above_hull_meV_per_atom": 118, "magnetic_order": "none"}, "notes_on_the_results": {"notes": ["Without the coupling, neither edge is a threefold level that lies clear of the other bands, so no split-off energy is given.", "Spins at the valence edge: the band's two branches lie within 1 meV of each other. The edge lies 0.186 Å⁻¹ from the zone-boundary point k = (0, 0, 0.5), where time reversal makes them meet, and 61 meV higher than the band there. That is more than the splitting, so the edge has been moved by something else, and no linear coefficient describes it.", "Spins at the conduction edge: the band's two branches lie 12 meV apart. The edge lies 0.058 Å⁻¹ from the zone-boundary point k = (0, 0, 0.5), where time reversal makes them meet, and 6.9 meV lower than the band there. The mean of the two branches is lower at the edge too, and without the coupling the edge already lies 0.05 Å⁻¹ from that point. So it has been moved by something besides the splitting, and no linear coefficient describes it. Close to that point the band's branches part by 2αk, with α of 0.28 eV Å roughly along [0 0 1] and next to nothing across it, which doesn't count as the edge's.", "The remaining notes are on the crystal's structure and ground state.", "The crystal's relaxation moved far from the starting structure.", "Its volume ends 7% smaller and its cell's b ends 6% shorter than in the measured structure from which it began. The calculation leaves out thermal and zero-point expansion."]}, "run_times": {"this_property": ["r²SCAN single point (32 atoms, 30 k-points): 25 s on 4 vCPUs (AMD EPYC).", "r²SCAN single point (32 atoms, 120 k-points): 24 s on 16 vCPUs (AMD EPYC).", "r²SCAN single point with band energies, 3 runs (32 atoms, 30 k-points): from 14 s (bands at 10 k-points) to 35 s (bands at 88 k-points) on 16 vCPUs (AMD EPYC), summing to 64 s.", "r²SCAN+SOC single point with band energies (32 atoms, 30 k-points, with a search for the band edges over many further k-points): 97 s on 16 vCPUs (AMD EPYC).", "Together these used 51 vCPU-minutes."]}}